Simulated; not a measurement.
{"formula": "Ti3Nb13", "space_group": "Amm2", "property": "Bader charges", "method": {"name": "r²SCAN, with Bader's analysis of the density", "program": "our DFT code", "known_error": "In our tests on over 100 crystals, our DFT code's and VASP's mean charges of an element differed by 0.01 e in the median, and by about 0.3 e at most, in perchlorates, where our DFT code's match a calculation with all the electrons."}, "notes": ["Sites are numbered by element in the order of the structure's list, and are given only where an element's atoms differ by 0.05 e or more.", "A Bader charge is not an oxidation state: in a salt it's usually smaller, and in an alloy it also counts how the atoms share the space.", "Our own script averages the atoms' charges, and gives any maximum of the density on a bond between two like atoms of a non-metal or metalloid to those atoms.", "Electrons between the atoms, as in an electride, count as an atom's unless the density has a maximum there."], "values": {"mean_charges_e": {"Ti": 0.82, "Nb": -0.19}, "charges_of_unlike_sites_e": {"Nb1": -0.16, "Nb2": -0.29, "Nb3": -0.19, "Nb4": -0.08, "Nb5": -0.27, "Nb6": -0.17, "Nb7": -0.19}, "mean_basin_volumes_Å3": {"Ti": 12.8, "Nb": 19.0}}, "structure": {"cell": {"a": 6.593, "b": 9.296, "c": 9.323}, "sites": [["Ti", "2a", 0, 0, 0], ["Ti", "4c", 0.2596, 0, 0.2555], ["Nb", "2a", 0, 0, 0.5038], ["Nb", "2b", 0.5, 0, 0.0017], ["Nb", "2b", 0.5, 0, 0.5057], ["Nb", "4c", 0.2505, 0, 0.7537], ["Nb", "4d", 0, 0.2472, 0.7555], ["Nb", "4e", 0.5, 0.2483, 0.7536], ["Nb", "8f", 0.2498, 0.2488, 0.5039]], "relaxed_in": "r²SCAN", "starting_structure": "a calculated one from the Alexandria database"}, "ground_state": {"method": "r²SCAN", "program": "our DFT code", "energy_above_hull_meV_per_atom": 23, "magnetic_order": "none"}, "run_times": {"this_property": ["Our DFT code, r²SCAN single point with Bader charges (16 atoms, 320 k-points): 43 s on 16 vCPUs (AMD EPYC)."]}}